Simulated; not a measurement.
{"formula": "SnGe3O8", "space_group": "Immm", "property": "shifts of the vibrations at Γ with pressure", "method": {"name": "harmonic modes at Γ, from force constants by perturbation theory in r²SCAN, in cells with 2% less and more volume, with the shape and atoms relaxed", "program": "The DFT code, with our own scripts for the modes and their slopes", "known_error": "In our tests on 14 insulators without moments, half of 62 measured slopes, all under 10 cm⁻¹ per GPa, were met within 0.4, and nine in ten within 1.1."}, "notes": ["A Grüneisen parameter is −d ln ν/d ln V, and a slope is that times the frequency over the bulk modulus, both at zero pressure and 0 K.", "In our tests, two codes' Grüneisen parameters differed by up to 0.15 for lines above 170 cm⁻¹, and mostly by up to 0.4 for those from 90 to 150, and none under 90 was compared. For a line near 90 cm⁻¹ that pressure softens fast, they were −5.9 and −4.4.", "Polar modes are taken at their transverse frequencies.", "The values leave out spin–orbit coupling.", "The remaining notes are on the crystal's structure and ground state.", "The gap of an oxide of Zn, Cd, In or tetravalent Sn in r²SCAN is often half the real one."], "values": {"highest_mode_slope_cm-1_per_GPa": 5.7, "highest_mode_gruneisen_parameter": 1.52, "least_gruneisen_parameter_of_modes_from_50_cm-1": -3.5, "modes": [{"frequency_cm-1": 134, "symmetry": "B2u", "allowed_in": "infrared", "gruneisen_parameter": -0.8, "slope_cm-1_per_GPa": -0.5, "kinetic_energy_and_motion": "Sn 51%, Ge 30%, O 19%"}, {"frequency_cm-1": 148, "symmetry": "B3g", "allowed_in": "Raman", "gruneisen_parameter": -3.5, "slope_cm-1_per_GPa": -2.3, "kinetic_energy_and_motion": "O 100%"}, {"frequency_cm-1": 166, "symmetry": "B2g", "allowed_in": "Raman", "gruneisen_parameter": -0.3, "slope_cm-1_per_GPa": -0.2, "kinetic_energy_and_motion": "Ge 75%, O 25%"}, {"frequency_cm-1": 183, "symmetry": "B1u", "allowed_in": "infrared", "gruneisen_parameter": 6.91, "slope_cm-1_per_GPa": 5.5, "kinetic_energy_and_motion": "Ge 77%, Sn 17%"}, {"frequency_cm-1": 190, "symmetry": "B3u", "allowed_in": "infrared", "gruneisen_parameter": 0.62, "slope_cm-1_per_GPa": 0.5, "kinetic_energy_and_motion": "Ge 64%, Sn 29%"}, {"frequency_cm-1": 247, "symmetry": "B1u", "allowed_in": "infrared", "gruneisen_parameter": 1.72, "slope_cm-1_per_GPa": 1.9, "kinetic_energy_and_motion": "O 61%, Sn 37%"}, {"frequency_cm-1": 268, "symmetry": "B1g", "allowed_in": "Raman", "gruneisen_parameter": 2.61, "slope_cm-1_per_GPa": 3.1, "kinetic_energy_and_motion": "Ge 99%"}, {"frequency_cm-1": 270, "symmetry": "B2g", "allowed_in": "Raman", "gruneisen_parameter": 0.27, "slope_cm-1_per_GPa": 0.3, "kinetic_energy_and_motion": "O 76%, Ge 24%"}, {"frequency_cm-1": 290, "symmetry": "Au", "allowed_in": "neither Raman nor infrared", "gruneisen_parameter": 0.27, "slope_cm-1_per_GPa": 0.3, "kinetic_energy_and_motion": "O 100%"}, {"frequency_cm-1": 309, "symmetry": "B2u", "allowed_in": "infrared", "gruneisen_parameter": 0.29, "slope_cm-1_per_GPa": 0.4, "kinetic_energy_and_motion": "O 77%, Ge 17%"}, {"frequency_cm-1": 317, "symmetry": "B3g", "allowed_in": "Raman", "gruneisen_parameter": 0.41, "slope_cm-1_per_GPa": 0.6, "kinetic_energy_and_motion": "O 100%"}, {"frequency_cm-1": 329, "symmetry": "B2u", "allowed_in": "infrared", "gruneisen_parameter": 0.73, "slope_cm-1_per_GPa": 1.1, "kinetic_energy_and_motion": "O 79%"}, {"frequency_cm-1": 333, "symmetry": "B1u", "allowed_in": "infrared", "gruneisen_parameter": 1.1, "slope_cm-1_per_GPa": 1.6, "kinetic_energy_and_motion": "Ge 58%, O 27%, Sn 15%"}, {"frequency_cm-1": 351, "symmetry": "B2u", "allowed_in": "infrared", "gruneisen_parameter": 2.43, "slope_cm-1_per_GPa": 3.7, "kinetic_energy_and_motion": "Ge 86%"}, {"frequency_cm-1": 385, "symmetry": "B3u", "allowed_in": "infrared", "gruneisen_parameter": 0.64, "slope_cm-1_per_GPa": 1.1, "kinetic_energy_and_motion": "Ge 52%, Sn 39%"}, {"frequency_cm-1": 397, "symmetry": "Ag", "allowed_in": "Raman", "gruneisen_parameter": 0.72, "slope_cm-1_per_GPa": 1.2, "kinetic_energy_and_motion": "Ge 99%"}, {"frequency_cm-1": 445, "symmetry": "B3g", "allowed_in": "Raman", "gruneisen_parameter": 0.9, "slope_cm-1_per_GPa": 1.8, "kinetic_energy_and_motion": "O 100%"}, {"frequency_cm-1": 459, "symmetry": "B2g", "allowed_in": "Raman", "gruneisen_parameter": 1.52, "slope_cm-1_per_GPa": 3.1, "kinetic_energy_and_motion": "O 100%; stretches Ge–O"}, {"frequency_cm-1": 469, "symmetry": "B3u", "allowed_in": "infrared", "gruneisen_parameter": 1.27, "slope_cm-1_per_GPa": 2.6, "kinetic_energy_and_motion": "O 70%, Ge 30%; stretches Ge–O"}, {"frequency_cm-1": 512, "symmetry": "B1u", "allowed_in": "infrared", "gruneisen_parameter": 1.9, "slope_cm-1_per_GPa": 4.3, "kinetic_energy_and_motion": "O 87%; stretches Ge–O"}, {"frequency_cm-1": 518, "symmetry": "B1g", "allowed_in": "Raman", "gruneisen_parameter": 1.72, "slope_cm-1_per_GPa": 3.9, "kinetic_energy_and_motion": "O 100%; stretches Ge–O"}, {"frequency_cm-1": 531, "symmetry": "B3u", "allowed_in": "infrared", "gruneisen_parameter": 1.08, "slope_cm-1_per_GPa": 2.5, "kinetic_energy_and_motion": "O 96%; stretches Ge–O"}, {"frequency_cm-1": 578, "symmetry": "Ag", "allowed_in": "Raman", "gruneisen_parameter": 1.08, "slope_cm-1_per_GPa": 2.7, "kinetic_energy_and_motion": "O 100%; stretches Ge–O"}, {"frequency_cm-1": 598, "symmetry": "B2g", "allowed_in": "Raman", "gruneisen_parameter": 1.1, "slope_cm-1_per_GPa": 2.9, "kinetic_energy_and_motion": "O 99%; stretches Ge–O"}, {"frequency_cm-1": 605, "symmetry": "B1g", "allowed_in": "Raman", "gruneisen_parameter": 2.07, "slope_cm-1_per_GPa": 5.5, "kinetic_energy_and_motion": "O 99%; stretches Ge–O"}, {"frequency_cm-1": 621, "symmetry": "B2u", "allowed_in": "infrared", "gruneisen_parameter": 1.75, "slope_cm-1_per_GPa": 4.8, "kinetic_energy_and_motion": "O 92%; stretches Ge–O"}, {"frequency_cm-1": 622, "symmetry": "B3u", "allowed_in": "infrared", "gruneisen_parameter": 1.27, "slope_cm-1_per_GPa": 3.5, "kinetic_energy_and_motion": "O 92%; stretches Ge–O"}, {"frequency_cm-1": 660, "symmetry": "B1u", "allowed_in": "infrared", "gruneisen_parameter": 2.15, "slope_cm-1_per_GPa": 6.2, "kinetic_energy_and_motion": "O 91%; stretches Ge–O"}, {"frequency_cm-1": 682, "symmetry": "Ag", "allowed_in": "Raman", "gruneisen_parameter": 1.27, "slope_cm-1_per_GPa": 3.8, "kinetic_energy_and_motion": "O 100%; stretches Ge–O"}, {"frequency_cm-1": 692, "symmetry": "B2u", "allowed_in": "infrared", "gruneisen_parameter": 1.15, "slope_cm-1_per_GPa": 3.5, "kinetic_energy_and_motion": "O 95%"}, {"frequency_cm-1": 763, "symmetry": "Ag", "allowed_in": "Raman", "gruneisen_parameter": 1.53, "slope_cm-1_per_GPa": 5.1, "kinetic_energy_and_motion": "O 100%; stretches Ge–O"}, {"frequency_cm-1": 785, "symmetry": "B3u", "allowed_in": "infrared", "gruneisen_parameter": 1.48, "slope_cm-1_per_GPa": 5.1, "kinetic_energy_and_motion": "O 98%; stretches Ge–O"}, {"frequency_cm-1": 855, "symmetry": "Ag", "allowed_in": "Raman", "gruneisen_parameter": 1.52, "slope_cm-1_per_GPa": 5.7, "kinetic_energy_and_motion": "O 100%; stretches Ge–O"}], "bulk_modulus_GPa": 228, "percent_change_of_axes_for_1_percent_of_volume": {"a": 0.15, "b": 0.41, "c": 0.44}}, "structure": {"cell": {"a": 5.914, "b": 6.322, "c": 6.424}, "sites": [["Sn", "2a", 0, 0, 0], ["Ge", "2b", 0, 0.5, 0.5], ["Ge", "4f", 0.2527, 0.5, 0], ["O", "4i", 0, 0, 0.3144], ["O", "4j", 0.5, 0, 0.3107], ["O", "8n", 0.2667, 0.1998, 0]], "relaxed_in": "r²SCAN", "starting_structure": "an ordered model of a disordered alloy, made by putting other elements into a structure from the Materials Project or the Crystallography Open Database and relaxing it with the learned potential PET-OMat"}, "ground_state": {"method": "r²SCAN", "program": "dft", "energy_above_hull_meV_per_atom": 42, "magnetic_order": "none"}, "notes_on_the_results": {"notes": ["A separate calculation of its harmonic spectrum, by frozen waves, found no imaginary mode at its own wavevectors."]}, "run_times": {"this_property": ["r²SCAN relaxation in a fixed cell, 6 runs (12 atoms, 7×7×7 k-mesh): from 8 s (1 step) to 10 s (3 steps) on 16 vCPUs, summing to 51 s.", "r²SCAN DFPT Γ-point phonons with their ground state, 3 runs (12 atoms, 5×5×5 k-mesh): 12 to 17 s each on 16 vCPUs (AMD EPYC), summing to 45 s.", "Together these used 26 vCPU-minutes."]}}